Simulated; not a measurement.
{"formula": "Sr2NiRhZn6", "space_group": "Fm-3m", "property": "electric field gradients and quadrupole couplings", "method": {"name": "r²SCAN", "program": "dft", "known_error": "In our tests on 74 crystals, 83 quadrupole couplings of various elements lay typically 10% from the measured ones, and within 25% four times in five, though small ones can be far off."}, "notes": ["The gradients are for atoms at rest. Vzz is the tensor's principal value of largest size. A coupling is the size of eQVzz/h, for the isotope's tabulated quadrupole moment Q (Stone, IAEA, INDC(NDS)-0833, 2021)."], "structure": {"cell": {"a": 9.405}, "sites": [["Sr", "8c", 0.25, 0.25, 0.25], ["Ni", "4a", 0, 0, 0], ["Rh", "4b", 0.5, 0.5, 0.5], ["Zn", "24e", 0.2437, 0, 0]], "relaxed_in": "r²SCAN", "starting_structure": "a calculated one from the Alexandria database"}, "values": {"sites": {"Sr": {"Vzz_1e21_V_per_m2": 0.0}, "Ni": {"Vzz_1e21_V_per_m2": 0.0}, "Rh": {"Vzz_1e21_V_per_m2": 0.0}, "Zn": {"Vzz_1e21_V_per_m2": -12.1, "asymmetry": 0.0, "Vzz_axis": "along ⟨100⟩ (along its bonds to Ni and Rh)", "isotope": "67Zn", "quadrupole_coupling_size_MHz": 35.7, "highest_NQR_line_MHz": 10.7}}}, "ground_state": {"method": "r²SCAN", "program": "dft", "energy_above_hull_meV_per_atom": 46, "magnetic_order": "none"}, "notes_on_the_results": {"notes": ["Among the atoms of Zn, Vzz lies along 3 different directions."]}, "run_times": {"this_property": ["r²SCAN single point with electric field gradients (10 atoms, 2,000 k-points): 9 s on 16 vCPUs (AMD EPYC).", "r²SCAN single point with electric field gradients (10 atoms, 1,024 k-points): 17 s on 4 vCPUs (AMD EPYC).", "Together these used 3.5 vCPU-minutes."]}}